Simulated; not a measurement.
{"formula": "Tl3MnSn2Se6", "space_group": "C2/m", "property": "Mössbauer parameters", "of": {"nucleus": "119Sn"}, "method": {"name": "r²SCAN+rVV10", "program": "dft", "known_error": "In our tests its isomer shifts missed 27 measured ones by 0.12 mm/s on average, and its splittings were typically a quarter off, and too large for tin(II)."}, "notes": ["The parameters are for atoms at rest. Velocities are for the γ ray of 23.87 keV. The splitting has the sign of eQVzz, for the excited level's tabulated quadrupole moment Q of −132 mb (Stone, IAEA, INDC(NDS)-0833, 2021).", "The hyperfine field rests on the calculated magnetic order, leaves out its orbital and dipolar parts, and isn't given as a value. At Sb in Pd₂MnSb it was 15% too large (Phys. Rev. C 13, OSTI 7362589).", "The isomer shift is against CaSnO₃ or SnO₂, from the density at the nucleus by a straight line that is fitted to the measured shifts of 27 sites. How well it ranks similar crystals hasn't been tested.", "Spin–orbit coupling is left out, which can move the gradients at and beside Tl and Sn. In our tests it moved some heavy elements' by next to nothing, and Bi's in Bi₂Se₃ by over half.", "The gradients are those of the magnetic state, whose order, uneven filling of the orbitals or slight distortion can give a site a gradient or an asymmetry that the structure's symmetry forbids.", "The remaining notes are on the crystal's structure and ground state.", "Without a U, r²SCAN+rVV10 can turn an insulating sulfide or selenide with moments into a metal, as r²SCAN did GaV₄S₈ in our tests, though most such metals had no gap in HSE06 either.", "r²SCAN+rVV10 can give a metal moments that are too large, or that the real one lacks, and can choose the wrong order."], "values": {"sites": {"Sn": {"isomer_shift_mm_per_s": 2.12, "quadrupole_splitting_mm_per_s": -0.1, "Vzz_1e21_V_per_m2": 1.22, "asymmetry": 0.15, "Vzz_axis": "at 60° to its shortest bond (to Se)", "contact_hyperfine_field_T": null}}}, "structure": {"cell": {"a": 6.888, "b": 11.931, "c": 7.96, "beta": 106.59}, "sites": [["Tl", "2a", 0, 0, 0], ["Tl", "4g", 0, 0.3314, 0], ["Mn", "2d", 0, 0.5, 0.5], ["Sn", "4h", 0, 0.1663, 0.5], ["Se", "4i", 0.2406, 0, 0.6978], ["Se", "8j", 0.2289, 0.3371, 0.6998]], "relaxed_in": "r²SCAN+rVV10", "starting_structure": "a calculated one from the Alexandria database"}, "ground_state": {"method": "r²SCAN+rVV10", "program": "dft", "energy_above_hull_meV_per_atom": 16, "magnetic_order": "antiferromagnetic"}, "notes_on_the_results": {"notes": ["At Sn the calculation gives a contact hyperfine field of size 125.1 T.", "By Löwdin's projections, Sn's valence shell holds 1.45 s and 1.98 p electrons, of which the p orbital along the axis of Vzz holds 0.65 electrons, and the two across it 0.66 each on average. These counts move charge from anions to cations, so they compare only between sites with like neighbours, and to about 0.03 electron. In our tests an imbalance of under 0.2 electron followed the gradient poorly. In a few test crystals an s electron was worth about +3.6 mm/s of shift, and a p electron −0.4."]}, "run_times": {"this_property": ["r²SCAN+rVV10 single point with electric field gradients, 2 runs (24 atoms, spin-polarised): 1.9 min (147 k-points) and 4.2 min (360 k-points) on 16 vCPUs (Intel Xeon).", "r²SCAN+rVV10 single point (24 atoms, 147 k-points, spin-polarised): 1.9 min on 16 vCPUs (Intel Xeon).", "Together these used 2.1 vCPU-hours."]}}